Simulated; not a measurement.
{"formula": "Ca4PtAg3", "space_group": "Pm", "property": "electric field gradients and quadrupole couplings", "method": {"name": "r²SCAN", "program": "dft", "known_error": "These runs use's own PAW data, which differ from the ground state's."}, "notes": ["The gradients are for atoms at rest. Vzz is the tensor's principal value of largest size. A coupling is the size of eQVzz/h, for the isotope's tabulated quadrupole moment Q (Stone, IAEA, INDC(NDS)-0833, 2021). A site's number counts its element's sites in the structure's order.", "Spin–orbit coupling is left out, which can move the gradients at and beside Pt. In our tests it moved some heavy elements' by next to nothing, and Bi's in Bi₂Se₃ by over half.", "We haven't compared a gradient at Pt with measurement, so the known error doesn't cover it."], "caution": "Some of these results are doubtful; see the notes after them.", "values": {"sites": {"Ca1": {"Vzz_1e21_V_per_m2": -1.48, "asymmetry": 0.06, "isotope": "43Ca", "quadrupole_coupling_size_MHz": 1.46, "highest_NQR_line_MHz": 0.314}, "Ca2": {"Vzz_1e21_V_per_m2": -1.97, "asymmetry": 0.52, "isotope": "43Ca", "quadrupole_coupling_size_MHz": 1.94, "highest_NQR_line_MHz": 0.405}, "Ca3": {"Vzz_1e21_V_per_m2": 1.49, "asymmetry": 0.52, "isotope": "43Ca", "quadrupole_coupling_size_MHz": 1.47, "highest_NQR_line_MHz": 0.305}, "Ca4": {"Vzz_1e21_V_per_m2": 1.88, "asymmetry": 0.56, "isotope": "43Ca", "quadrupole_coupling_size_MHz": 1.85, "highest_NQR_line_MHz": 0.383}, "Pt": {"Vzz_1e21_V_per_m2": 10.4, "asymmetry": 0.49, "Vzz_axis": "at 89° to its shortest bond (to Ag)"}, "Ag1": {"Vzz_1e21_V_per_m2": -5.27, "asymmetry": 0.91}, "Ag2": {"Vzz_1e21_V_per_m2": 4.71, "asymmetry": 0.75}, "Ag3": {"Vzz_1e21_V_per_m2": -6.6, "asymmetry": 0.93}}}, "structure": {"cell": {"a": 5.877, "b": 4.566, "c": 7.609, "beta": 90.61}, "sites": [["Ca", "1a", 0, 0, 0], ["Ca", "1a", 0.2484, 0, 0.5156], ["Ca", "1b", 0.5082, 0.5, 0.1287], ["Ca", "1b", 0.7242, 0.5, 0.6617], ["Pt", "1a", 0.5042, 0, 0.8626], ["Ag", "1a", 0.7438, 0, 0.3639], ["Ag", "1b", 0.0063, 0.5, 0.2994], ["Ag", "1b", 0.2298, 0.5, 0.7898]], "relaxed_in": "r²SCAN", "starting_structure": "a guess, made by putting other elements into another crystal's structure, and relaxing or resizing it with learned potentials"}, "ground_state": {"method": "r²SCAN", "program": "dft", "energy_above_hull_meV_per_atom": 0, "magnetic_order": "none"}, "notes_on_the_results": {"notes": ["By Löwdin's projections in the DFT code, Pt's d orbitals hold 9.27 electrons, and dxy + dx²−y² − (dxz + dyz)/2 − dz² is −0.02, with z along the axis of Vzz. These counts move charge from anions to cations, so they compare only between sites with like neighbours, and to about 0.03 electron. A positive imbalance makes Vzz more positive, but uneven p orbitals, which aren't counted, often outweigh it.", "The gradient at Pt is what is left of large parts that cancel.", "At Ca1, Ca2, Ca3, Ca4, Ag1, Ag2 and Ag3, a coarser mesh of k-points may change the gradient by up to a quarter, or by 0.04 × 10²¹ V/m² where it is small.", "Where the asymmetry is near 1, Vzz's sign and axis say little."]}, "run_times": {"this_property": ["r²SCAN single point with electric field gradients (8 atoms, 1,920 k-points): 99 s on 16 vCPUs (Intel Xeon).", "r²SCAN single point with electric field gradients on a coarser k-mesh as a check (8 atoms, 882 k-points): 2.0 min on 4 vCPUs (Intel Xeon).", "r²SCAN single point (8 atoms, 420 k-points): 24 s on 16 vCPUs (AMD EPYC).", "Together these used 41 vCPU-minutes."]}}